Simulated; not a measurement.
{"formula": "BiGaTeO6", "space_group": "P312", "property": "infrared spectrum", "method": {"name": "r²SCAN, from the harmonic vibrations at Γ and the Born charges", "program": "dft", "known_error": "In our tests of r²SCAN on 200 measured infrared and Raman lines of 41 crystals, half of the frequencies were within 1.6% and nine in ten within 7%, soft ones worst, but no intensity was compared with a measurement."}, "notes": ["By symmetry, the optical modes are 3A1, seen in Raman spectra alone; 5A2, seen in infrared spectra alone; and 8E, seen in both Raman and infrared spectra.", "The lines are at their harmonic, transverse frequencies. Stability away from Γ wasn't calculated. Intensities are areas, averaged over directions and for a mole of the formula as it's written. A relative one has the largest as 100, and is null where symmetry forbids the line. Brackets give the direction of the field that is absorbed. Only the main shares of the kinetic energy are given. A line with no motion named may still stretch bonds.", "The values leave out spin–orbit coupling.", "The remaining notes are on the crystal's structure and ground state.", "With spin–orbit coupling a gap in r²SCAN is usually too narrow, so it needn't be nearer the real one than the gap without."], "caution": "Some of these results are doubtful; see the notes after them.", "values": {"infrared_active_lines": 13, "strongest_line_cm-1": 499, "its_intensity_km_per_mol": 1987, "total_intensity_km_per_mol": 8516, "highest_polar_longitudinal_frequency_cm-1": 724, "lines": [{"frequency_cm-1": 102, "symmetry": "E (⊥ c)", "relative_intensity": 24, "raman_active": true, "kinetic_energy": "Bi 58%, Te 16%, O 16%"}, {"frequency_cm-1": 105, "symmetry": "A2 (∥ c)", "relative_intensity": 23, "raman_active": false, "kinetic_energy": "Bi 55%, O 28%"}, {"frequency_cm-1": 153, "symmetry": "A2 (∥ c)", "relative_intensity": 0, "raman_active": false, "kinetic_energy": "Ga 65%, Te 30%"}, {"frequency_cm-1": 229, "symmetry": "E (⊥ c)", "relative_intensity": 0, "raman_active": true, "kinetic_energy": "O 90%"}, {"frequency_cm-1": 240, "symmetry": "A2 (∥ c)", "relative_intensity": 16, "raman_active": false, "kinetic_energy": "O 95%"}, {"frequency_cm-1": 291, "symmetry": "E (⊥ c)", "relative_intensity": 36, "raman_active": true, "kinetic_energy": "O 73%, Ga 27%"}, {"frequency_cm-1": 311, "symmetry": "E (⊥ c)", "relative_intensity": 7, "raman_active": true, "kinetic_energy": "Ga 39%, O 37%, Te 24%"}, {"frequency_cm-1": 346, "symmetry": "A1", "relative_intensity": null, "raman_active": true, "kinetic_energy": "O 100%"}, {"frequency_cm-1": 384, "symmetry": "E (⊥ c)", "relative_intensity": 94, "raman_active": true, "kinetic_energy": "O 80%, Te 20%"}, {"frequency_cm-1": 439, "symmetry": "A2 (∥ c)", "relative_intensity": 72, "raman_active": false, "kinetic_energy": "O 63%, Te 19%, Ga 17%", "motion": "stretches Ga–O"}, {"frequency_cm-1": 499, "symmetry": "E (⊥ c)", "relative_intensity": 100, "raman_active": true, "kinetic_energy": "O 90%", "motion": "stretches Ga–O and Te–O"}, {"frequency_cm-1": 541, "symmetry": "E (⊥ c)", "relative_intensity": 2, "raman_active": true, "kinetic_energy": "O 100%", "motion": "stretches Te–O"}, {"frequency_cm-1": 601, "symmetry": "A1", "relative_intensity": null, "raman_active": true, "kinetic_energy": "O 100%", "motion": "stretches Ga–O"}, {"frequency_cm-1": 601, "symmetry": "A2 (∥ c)", "relative_intensity": 34, "raman_active": false, "kinetic_energy": "O 90%", "motion": "stretches Te–O"}, {"frequency_cm-1": 675, "symmetry": "E (⊥ c)", "relative_intensity": 21, "raman_active": true, "kinetic_energy": "O 95%", "motion": "stretches Te–O"}, {"frequency_cm-1": 705, "symmetry": "A1", "relative_intensity": null, "raman_active": true, "kinetic_energy": "O 100%", "motion": "stretches Te–O"}]}, "structure": {"cell": {"a": 5.163, "c": 5.01}, "sites": [["Bi", "1a", 0, 0, 0], ["Ga", "1d", "1/3", "2/3", 0.5], ["Te", "1f", "2/3", "1/3", 0.5], ["O", "6l", 0.3741, 0.0073, 0.2854]], "relaxed_in": "r²SCAN", "starting_structure": "a calculated one from the Open Quantum Materials Database"}, "ground_state": {"method": "r²SCAN", "program": "dft", "energy_above_hull_meV_per_atom": 0, "magnetic_order": "none"}, "notes_on_the_results": {"notes": ["The second strongest line, at 384 cm⁻¹, is 94% as strong as the strongest, so a small error could make them change places.", "The Born charges, as means over directions and each element's atoms, are 5.13 for Bi, 3.33 for Ga, 5.38 for Te and −2.31 for O.", "The remaining notes are on the crystal's structure and ground state.", "Without spin–orbit coupling, a wide gap in r²SCAN of an oxide of Bi is typically within about 10% of the measured edge of absorption."]}, "run_times": {"this_property": ["r²SCAN DFPT Γ-point phonons, permittivity and Born charges with their ground state (9 atoms, 96 k-points, 96-point k-mesh for the density and further k-points of its own for the field's response): 17 s on 16 vCPUs (AMD EPYC)."]}}